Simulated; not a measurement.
{"formula": "MgIn2", "space_group": "C2/m", "property": "plasma frequency and Fermi velocity", "method": {"name": "r²SCAN", "program": "The DFT code and BoltzTraP2 26.3.1", "known_error": "In our tests on 28 metals, its plasma frequencies missed the measured ones by 13% in the median and were mostly too high, most of all in the magnets Fe and FeSn, at 1.7 and 2.6 times the measured."}, "notes": ["BoltzTraP2 interpolated the bands from 8359 irreducible k-points. The sums over the Fermi surface are at 300 K, without spin–orbit coupling. The plasma frequency is Drude's, unscreened. All electrons are taken to have one mean free path λ, which isn't calculated. Correlations that make electrons heavier are left out."], "caution": "The crystal's structure or ground state is in some doubt; see the notes after the results.", "structure": {"cell": {"a": 12.505, "b": 3.336, "c": 7.342, "beta": 108.26}, "sites": [["Mg", "4i", 0.0312, 0, 0.2999], ["In", "4i", 0.3195, 0, 0.363], ["In", "4i", 0.364, 0, 0.9637]], "relaxed_in": "r²SCAN", "starting_structure": "a calculated one from the Alexandria database"}, "values": {"plasma_frequency_eV": 8.24, "rms_fermi_velocity_1e5_m_per_s": 12.4, "resistivity_times_mean_free_path_1e-16_ohm_m2": 9.35, "lowest_plasma_frequency_eV": 7.36, "highest_plasma_frequency_eV": 8.66, "resistivity_times_mean_free_path_along_best_axis_1e-16_ohm_m2": 8.59, "resistivity_times_mean_free_path_along_worst_axis_1e-16_ohm_m2": 11.1}, "ground_state": {"method": "r²SCAN", "program": "dft", "energy_above_hull_meV_per_atom": 51, "magnetic_order": "none"}, "notes_on_the_results": {"notes": ["The plasma frequency is 8.66 eV along b, 8.64 normal to the bc plane and 7.36 along c, with a root mean square of 8.24. On their own k-mesh, these sums have 0.41 states per eV and atom at the Fermi level.", "The resistivity times λ is 8.59 × 10⁻¹⁶ Ω m² normal to the bc plane, 8.77 along b and 11.1 along c, with a harmonic mean of 9.35.", "The remaining notes are on the crystal's structure and ground state.", "Another structure of this formula, one built by analogy with a form of MgAl₂, in space group I4_1/amd, lies 32 meV per atom below the crystal."]}, "run_times": {"this_property": ["r²SCAN single point with band energies, 11 runs (6 atoms, 384 k-points): from 5 s (bands at 144 k-points) to 38 s (bands at 3,033 k-points) on 16 vCPUs, summing to 3.4 min.", "BoltzTraP2, band interpolation and Boltzmann transport, 4 runs (6 atoms): from 10 s (5 bands, 144 irreducible k-points) to 56 s (6 bands, 3,033 irreducible k-points) on 4 vCPUs (AMD EPYC), summing to 91 s.", "BoltzTraP2, band interpolation and Boltzmann transport (6 atoms, 6 bands, 8,359 irreducible k-points): 2.3 min on 32 vCPUs (AMD EPYC).", "Together these used 2.2 vCPU-hours."]}}